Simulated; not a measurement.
{"what": "the O 1s and Si 2p XPS lines at a defect", "defect": "a dangling bond on Si, backed by one Ge, one O and one Si", "passivant": "OH", "place": "0.6 Å into the Si₀.₇₅Ge₀.₂₅ from interface 1, the upper (001) face of Si₀.₇₅Ge₀.₂₅ under SiO₂", "stack": "HfO₂/SiO₂ on Si₀.₇₅Ge₀.₂₅(001)", "series": ["XPS lines: one dangling bond's passivants (at H102, a dangling bond on Si, backed by one Ge, one O and one Si) in a stack of HfO₂/SiO₂ on Si₀.₇₅Ge₀.₂₅(001), by the passivant", "XPS lines: OH on the dangling bonds in a stack of HfO₂/SiO₂ on Si₀.₇₅Ge₀.₂₅(001)", "XPS lines: OH, at the dangling bond that H102 leaves in a stack of HfO₂/SiO₂ on Si(001), and in stacks of the same bonding, by the channel's share of Ge"], "model": "The clean cell has 289 atoms and is 10.9 × 10.9 Å in the plane. It repeats 16 Å of Si₀.₇₅Ge₀.₂₅, 6 Å of amorphous SiO₂, 10 Å of amorphous HfO₂ and 6 Å of amorphous SiO₂, with no vacuum. The cell is a periodic stack of 16 Å of Si₀.₇₅Ge₀.₂₅(001), at Si's r²SCAN lattice in the plane, and 10 Å of amorphous HfO₂, of about 9.5 g/cm³, with 6 Å of amorphous SiO₂ between them on each side. The alloy is ordered, and its outermost plane on each face is all Si. The channel's two faces have 24 Si–O and 4 Si–H bonds, and 2 Si–Si between their own atoms. The film has just enough oxygen to close every shell. The learned potentials NEP89 and PET-MAD melted the film and cooled it over about 160 ps, with restraints that kept the faces' chosen bonds, the layers and a small dipole, and kept it from crystallising. It was chosen from several such quenches for a clean gap and a weak field in the channel, in r²SCAN, as HfO₂/SiO₂ on Si(001), whose elements were then changed. r²SCAN made and undid 12 defects in it, to let it settle, and relaxed its atoms and its period. A real interface has many local structures, and this is only one model.", "method": "XPS binding energies by ΔSCF in VASP 6.6.1, with plane waves to 420 eV and PAW potentials, in the screened hybrid HSE06, the meta-GGA r²SCAN and the GGA PBEsol, each self-consistent. A binding energy is the total energy with one core electron taken from one atom, less the ground state's, with the atoms held. The valence electrons relax about the hole. The hole is spherical and has no spin, and the other core electrons are frozen, so there are no multiplets, spin–orbit splittings, satellites or widths. The structures were relaxed beforehand in our DFT code's HSE06. The runs have the one k-point (¼, ¼, ¼). The electron leaves the cell, and the hole's periodic images are removed by this study's own solution of Komsa and Pasquarello's model, with the layers' calculated optical permittivities. That leaves a lone hole at its nearest interface, with the thick layer on each side going on for ever, and with any layer of under 8.5 Å between them as it is. No layer has free carriers. The defect has the lowest form that a search found near its site, from starts that were built by rule or proposed by learned potentials. It's named as it was built, and its bonds show what it became. Only a few of the added and near atoms have a hole. Most near ones were picked for a bond to an added atom or for the largest change of their potential in our DFT code, so they aren't typical. Each charge has the spin that a search for lower electronic states found in our DFT code, and keeps it with the hole. Of the charges that stayed at the defect, those given are up to three that HSE06 has lowest as the Fermi level crosses the gap of Si₀.₇₅Ge₀.₂₅, with the one at its top, and the neutral one of a bare O vacancy. None under −4 was tried, and those over +4 only for some impurities and added protons. The defect's own images are removed by that model too, with static permittivities, and its cell is lined up with the clean stack at the far atoms. The PAW files are Ge_d_GW, H, Hf_sv_GW, O and Si_GW. VASP's warning from BRMIX comes once, as a charged cell's run starts from neutral atoms' densities, and is harmless there. Where mixing didn't settle, a run went on by direct minimisation, and any error from FEXCP is that first try's.", "known_errors": "Against measurements, this study's HSE06 values (r²SCAN's at metals) were off on average by 0.32 eV (28.4%) in 55 shifts of atoms at interfaces or defects (with the right sign in 50 of the 51 of 0.3 eV or more), 0.33 eV (12.1%) in 16 shifts between layers (with the right sign in 16 of the 16 of 0.3 eV or more) and 0.42 eV (42% of a typical shift of 1 eV) in 38 lines counted from another element's or from a metal's Fermi level. Our marks are 25% with nine right signs in ten for each of the first two groups, and 0.5 eV for the third. By those, the first misses. Without GeO₂'s values, whose miss led us to change Ge's PAW file, the first group was 0.29 eV (26.6%) off, and the first misses. 49 more measured values have no calculated one. A measured peak's assignment to a bonding is itself often inferred, and some were measured on another shell, as Ga's and Ge's 3d. Of the shifts in the first two groups, O's 12 were 0.50 eV (32.1%) off; Si's 36 were 0.20 eV (10.8%) off. As a test of the frozen core, HSE06's shifts between gas molecules were set against all-electron ΔSCF in PySCF: O 1s was, on average over 15 shifts, 0.02 eV (1%) off; Si 2p was, on average over 5 shifts, 0.26 eV (12%) too large. In r²SCAN, a cell of twice the area moved six shifts in three clean stacks by up to 0.04 eV (4% of a shift of 1 eV), and a 4 × 4 mesh of k-points by up to 0.01. A shift between two layers includes this model's interface dipole. Its error can only be judged from the band offsets, which have the functional's own error too. In our DFT code's HSE06 its barrier for holes from amorphous HfO₂ into amorphous SiO₂, as a mean over its interfaces, is 0.54 eV (53%) under the median of 2 laboratories' measurements. Over this study's defects the size checks average 0.02, 0.03 and 0.07 eV at charges 0, ±1 and ±2 (about 9, 3 and 6% of the initial-state changes), though far-reaching forms have none. At ±3 and ±4, where few have one, the correction for the defect's images averages 0.4 eV (25%). No higher charge has one, so those are the least sure. ", "notes": ["A hole and its periodic images can pull an empty level under the filled ones, and the lowest state then has electrons in that level, which sudden photoemission need not put there. Where that happened or was likely, or the run didn't settle, the value is instead that of the state which direct minimisation reaches from the ground state's orbitals, with no empty bands, of which VASP warns. That is so in r²SCAN and PBEsol for O212 in the clean stack, O247 in the clean stack and O142 in the clean stack."], "conventions": "A shift is positive where the binding energy is higher, and counts from a layer's mean line in the clean stack: O 1s from that of the amorphous SiO₂ between interfaces 1 and 2 and Si 2p from that of the Si₀.₇₅Ge₀.₂₅. A mean line is that of the layer's regular inner atoms, with their mean initial state and the mean screening of up to three of them. A shift's initial-state part is that of the core's Kohn–Sham level in the ground state, and its final-state part is the rest, which comes from how the hole is screened. Each binding energy is calculated as a difference from the same line in a gas, and put on an absolute scale by the measured O 1s at 539.9 eV in H₂O (as given in Huang, J. Chem. Theory Comput., 20, 7990, 2024) and Si 2p at 107.3 eV in SiH₄ (as given in Ozaki, arXiv:1607.05544, 2016). A shift uses no measured value. The valence edge of Si₀.₇₅Ge₀.₂₅ is its bulk's, at the layer's middle in the clean stack, in each functional's own bands, and a crystal's includes spin–orbit coupling. Its distance from this cell's last filled level is our DFT code's, with r²SCAN's for PBEsol. A measurement from the Fermi level is higher by that level's height over the edge. An IAO charge is an atom's charge in our DFT code's intrinsic atomic orbitals, in HSE06, without the hole. Atoms keep their numbers in the clean stack. A depth counts from the plane that divides two layers, which an interface's own atoms can lie on either side of. Interface 1 is the upper (001) face of Si₀.₇₅Ge₀.₂₅ under SiO₂. Interface 2 is the first interface of SiO₂ with HfO₂. Interface 3 is the second interface of SiO₂ with HfO₂. Interface 4 is the lower (001) face of Si₀.₇₅Ge₀.₂₅ under SiO₂. Added atoms follow the last. A change is an atom's binding energy with the defect, less its own in the clean stack. Places in Å count from the defect's centre, with z across the layers.", "mean_lines_of_the_clean_stack": [{"line": "Si 2p", "layer": "Si₀.₇₅Ge₀.₂₅", "inner_atoms": 48, "of_which_a_hole_counts_in_the_mean": 1, "shift_eV": "the zero", "Si 2p binding energy from the valence edge of Si₀.₇₅Ge₀.₂₅, eV": {"HSE06": 99.41, "r²SCAN": 99.54, "PBEsol": 99.83}, "standard_deviation_of_their_initial_state_shifts_in_PBEsol_eV": 0.08, "slope_of_the_layer's_initial_state_shifts_along_z_in_PBEsol_eV_per_nm": 0.04, "part of the line that is screening by the other layers, in the continuum model, eV": 0.02}, {"line": "Si 2p", "layer": "amorphous SiO₂ between interfaces 1 and 2", "inner_atoms": 9, "of_which_a_hole_counts_in_the_mean": 3, "shift_eV": {"HSE06": 3.74, "r²SCAN": 3.82, "PBEsol": 3.44}, "Si 2p binding energy from the valence edge of Si₀.₇₅Ge₀.₂₅, eV": {"HSE06": 103.14, "r²SCAN": 103.36, "PBEsol": 103.27}, "standard_deviation_of_their_initial_state_shifts_in_PBEsol_eV": 0.21, "slope_of_the_layer's_initial_state_shifts_along_z_in_PBEsol_eV_per_nm": -0.34, "part of the line that is screening by the other layers, in the continuum model, eV": -0.55}, {"line": "O 1s", "layer": "amorphous SiO₂ between interfaces 1 and 2", "inner_atoms": 14, "of_which_a_hole_counts_in_the_mean": 3, "shift_eV": "the zero", "O 1s binding energy from the valence edge of Si₀.₇₅Ge₀.₂₅, eV": {"HSE06": 532.23, "r²SCAN": 532.53, "PBEsol": 532.67}, "standard_deviation_of_their_initial_state_shifts_in_PBEsol_eV": 0.16, "slope_of_the_layer's_initial_state_shifts_along_z_in_PBEsol_eV_per_nm": -0.34, "part of the line that is screening by the other layers, in the continuum model, eV": -0.55}, {"line": "O 1s", "layer": "amorphous HfO₂", "inner_atoms": 27, "of_which_a_hole_counts_in_the_mean": 3, "shift_eV": {"HSE06": -1.34, "r²SCAN": -1.39, "PBEsol": -1.31}, "O 1s binding energy from the valence edge of Si₀.₇₅Ge₀.₂₅, eV": {"HSE06": 530.89, "r²SCAN": 531.14, "PBEsol": 531.36}, "standard_deviation_of_their_initial_state_shifts_in_PBEsol_eV": 0.23, "slope_of_the_layer's_initial_state_shifts_along_z_in_PBEsol_eV_per_nm": 0.02, "part of the line that is screening by the other layers, in the continuum model, eV": 0.01}, {"line": "Si 2p", "layer": "amorphous SiO₂ between interfaces 3 and 4", "inner_atoms": 8, "of_which_a_hole_counts_in_the_mean": 3, "shift_eV": {"HSE06": 3.93, "r²SCAN": 4.02, "PBEsol": 3.61}, "Si 2p binding energy from the valence edge of Si₀.₇₅Ge₀.₂₅, eV": {"HSE06": 103.34, "r²SCAN": 103.55, "PBEsol": 103.44}, "standard_deviation_of_their_initial_state_shifts_in_PBEsol_eV": 0.53, "slope_of_the_layer's_initial_state_shifts_along_z_in_PBEsol_eV_per_nm": -0.11, "part of the line that is screening by the other layers, in the continuum model, eV": -0.56}, {"line": "O 1s", "layer": "amorphous SiO₂ between interfaces 3 and 4", "inner_atoms": 16, "of_which_a_hole_counts_in_the_mean": 3, "shift_eV": {"HSE06": 0.05, "r²SCAN": 0.04, "PBEsol": 0.03}, "O 1s binding energy from the valence edge of Si₀.₇₅Ge₀.₂₅, eV": {"HSE06": 532.28, "r²SCAN": 532.57, "PBEsol": 532.7}, "standard_deviation_of_their_initial_state_shifts_in_PBEsol_eV": 0.33, "slope_of_the_layer's_initial_state_shifts_along_z_in_PBEsol_eV_per_nm": -0.11, "part of the line that is screening by the other layers, in the continuum model, eV": -0.55}], "the_same_atoms_in_the_clean_stack": [{"atom": "Si91", "place": "0.6 Å into the Si₀.₇₅Ge₀.₂₅ from interface 1", "bonds_angstrom": {"H102": 1.477, "O97": 1.66, "Si88": 2.32, "Ge81": 2.339}, "iao_charge": 0.69, "Si 2p shift, eV": {"HSE06": 0.95, "r²SCAN": 1.0, "PBEsol": 0.85}, "parts_of_PBEsol's_shift_eV": {"initial_state": 0.25, "final_state": 0.6}}, {"atom": "O272", "place": "2.4 Å into the amorphous SiO₂ from interface 1", "bonds_angstrom": {"Si119": 1.638, "Si217": 1.643}, "bond_angles_degrees": [164], "iao_charge": -0.91, "O 1s shift, eV": {"HSE06": 0.11, "r²SCAN": 0.12, "PBEsol": 0.12}, "parts_of_PBEsol's_shift_eV": {"initial_state": 0.21, "final_state": -0.09}}], "with_the_defect": [{"charge": "0", "net_spin_moment_mu_B": 0, "Fermi levels at which our DFT code's HSE06 has it lowest of the charges that stayed at the defect, in eV over the valence edge of Si₀.₇₅Ge₀.₂₅ where that layer comes nearest, in a gap of 0.91 eV": [0.0, 0.91], "place": "0.2 Å into the amorphous SiO₂ from interface 1", "new_bonds_angstrom": {"Si91–O290": 1.64, "O290–H291": 0.96}, "atoms_with_a_hole": [{"atom": "O290", "which": "added", "place": "0.4 Å into the amorphous SiO₂ from interface 1", "bonds_angstrom": {"H291": 0.959, "Si91": 1.637}, "bond_angles_degrees": [119], "iao_charge": -0.83, "O 1s shift, eV": {"HSE06": -0.54, "r²SCAN": -0.52, "PBEsol": -0.58}, "parts_of_PBEsol's_shift_eV": {"initial_state": -0.18, "final_state": -0.4}}, {"atom": "Si91", "which": "bonded to the added O", "place": "0.7 Å into the Si₀.₇₅Ge₀.₂₅ from interface 1", "bonds_angstrom": {"O290": 1.637, "O97": 1.661, "Si88": 2.305, "Ge81": 2.333}, "iao_charge": 1.07, "Si 2p shift, eV": {"HSE06": 1.44, "r²SCAN": 1.5, "PBEsol": 1.3}, "parts_of_PBEsol's_shift_eV": {"initial_state": 0.59, "final_state": 0.71}, "change_eV": {"HSE06": 0.5, "r²SCAN": 0.5, "PBEsol": 0.46}, "parts_of_PBEsol's_change_eV": {"initial_state": 0.34, "final_state": 0.12}}, {"atom": "O272", "which": "2.7 Å from the defect's centre", "place": "2.4 Å into the amorphous SiO₂ from interface 1", "bonds_angstrom": {"Si119": 1.649, "Si217": 1.659}, "bond_angles_degrees": [160], "iao_charge": -0.91, "O 1s shift, eV": {"HSE06": 0.31, "r²SCAN": 0.33, "PBEsol": 0.32}, "parts_of_PBEsol's_shift_eV": {"initial_state": 0.47, "final_state": -0.15}, "change_eV": {"HSE06": 0.21, "r²SCAN": 0.21, "PBEsol": 0.2}, "parts_of_PBEsol's_change_eV": {"initial_state": 0.26, "final_state": -0.06}}], "near_atoms_angstrom": {"O290": [0.12, 0.45, 0.13], "H291": [0.62, 0.0, 0.81], "Si91": [-0.74, -0.45, -0.94], "O97": [-1.81, -1.54, -0.31], "O272": [0.35, -1.63, 2.16], "O129": [-1.63, 0.22, 2.18], "Ge81": [0.81, -1.64, -2.22], "Si88": [-1.94, 1.17, -2.05], "Si217": [-1.13, -1.2, 2.78], "O101": [2.28, -2.39, 0.5], "Si175": [-1.85, 1.81, 2.3], "O205": [-0.42, 2.57, 2.32], "O103": [1.75, 3.0, 0.77], "Si119": [1.85, -2.31, 2.05], "O107": [-2.73, 2.36, 1.04], "Si92": [2.49, 3.07, -0.72], "Si94": [-2.92, -2.69, -0.76], "Si275": [0.52, 3.68, 1.61], "O236": [3.1, -1.5, 2.71], "Ge73": [-0.6, -3.05, -3.55], "Ge80": [-3.34, -0.22, -3.42]}, "PBEsol's initial-state changes of the near atoms' lines, with no hole, eV": {"Si91 2p": 0.34, "O97 1s": 0.05, "O272 1s": 0.26, "O129 1s": -0.06, "Ge81 2p": -0.05, "Si88 2p": -0.1, "Si217 2p": 0.06, "O101 1s": 0.1, "Si175 2p": -0.02, "O205 1s": -0.05, "O103 1s": -0.06, "Si119 2p": 0.11, "O107 1s": -0.02, "Si92 2p": -0.02, "Si94 2p": 0.05, "Si275 2p": -0.03, "O236 1s": 0.09, "Ge73 2p": -0.01, "Ge80 2p": -0.02}}], "agreement_of_the_functionals_on_the_changes": {"margin": 0.1, "all methods": {"on_each_atom's_sign": {"agree": 2, "disagree": 0}, "on_each_pair's_order": {"agree": 1, "disagree": 0}}, "r²SCAN against HSE06": {"on_each_atom's_sign": {"agree": 2, "disagree": 0}, "on_each_pair's_order": {"agree": 1, "disagree": 0}, "mean_difference": 0.0, "mean_absolute_difference_as_percent_of_the_mean_size": 0.0, "mean_absolute_difference_in_changes_between_atoms_as_percent_of_their_mean_size": 0.0}, "PBEsol against HSE06": {"on_each_atom's_sign": {"agree": 2, "disagree": 0}, "on_each_pair's_order": {"agree": 1, "disagree": 0}, "mean_difference": -0.025, "mean_absolute_difference_as_percent_of_the_mean_size": 7.0, "mean_absolute_difference_in_changes_between_atoms_as_percent_of_their_mean_size": 10.3}}, "median minutes for one hole on 32 CPUs, with each functional starting from the last one's orbitals": {"PBEsol": 14.3, "r²SCAN": 11.2, "HSE06": 72.2}, "run_times": ["single points of the ground state in VASP, in PBEsol, then r²SCAN, then HSE06, 2 runs (289 to 290 atoms): 4,826 to 5,301 s each on 32 vCPUs (AMD EPYC).", "single points with a core hole in VASP, in PBEsol, then r²SCAN, then HSE06, 20 runs (289 to 290 atoms): 3,864 to 10,759 s each on 32 vCPUs (AMD EPYC, Intel Xeon).", "single points with a core hole and no empty bands in VASP, from PBEsol's ground state, in PBEsol, then r²SCAN, 3 runs (289 atoms): 1,570 to 3,064 s each on 32 vCPUs (AMD EPYC, Intel Xeon)."]}